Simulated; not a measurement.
{"series": "Knocking atoms off bare TiN(100), then modified (added H: 6 in the cell, or 8.4 per nm²), along the normal", "what_changes": "the kicked atoms", "about": "These values are gathered from the members' own records, and the series may have further members that aren't given here. A pair of members is compared in the methods that have both. The methods disagree on it if two put it in opposite orders, each by more than any stated margin, and it's otherwise too close to tell if one is within that margin. Signs are counted likewise. A percentage is null where the mean size is within the margin. Agreement between methods doesn't show that they're right.", "quantities": [{"quantity": "the least kick that takes it off, in eV", "methods_and_checks": ["Molecular dynamics in r²SCAN in VASP, on few k-points, with each threshold found to within 3%. Where surfaces are compared, each has one site, chosen for its few bonds to the host, and beside a foreign atom if any is. It needn't be the easiest site. A group's atoms all get the same velocity, and the threshold for a recoil of just one of them could be quite different. A sample was searched again in other functionals. Three thresholds in r²SCAN were checked against electron-beam damage. A threshold's largest part is the energy to free an atom, which was checked by 24 elements' cohesive energies, without zero-point or spin–orbit terms. In r²SCAN those are a mean of 0.36 eV (6%) off, and the differences between elements 0.51 eV (25%), of which 94% have the right sign. The three thresholds meet the marks that were set beforehand, and those differences miss theirs, of 20%. Neither check has a surface of this sort, so it's unchecked."], "members": [{"member": "NH₃ from atom 59, with 1 bond to Ti", "note": "Its own record lists doubts.", "r²SCAN": 1.47}, {"member": "TiH from atom 51, with 5 bonds to H and N", "r²SCAN": 8.57}, {"member": "TiH from atom 52, with 8 bonds to N and Ti", "note": "Ti leaves.", "r²SCAN": 9.19}]}, {"quantity": "the frozen removal energy, in eV", "methods_and_checks": ["In VASP, on few k-points. The energy to take the kicked atoms far away with every atom frozen, theirs and the slab's, as single points on the r²SCAN structure. The slab and the free atoms are each neutral, and each the lowest that a few starting spins led to. The other methods start from r²SCAN's electronic states, and only rVV10 has long-range dispersion. Nothing relaxes, so it's more than a desorption energy. It can't be measured."], "members": [{"member": "NH₃ from atom 59, with 1 bond to Ti", "note": "Its own record lists doubts.", "r²SCAN": 1.51, "r²SCAN+rVV10": 1.67, "PBEsol": 1.59, "RPBE": 1.01}, {"member": "TiH from atom 51, with 5 bonds to H and N", "r²SCAN": 7.8, "r²SCAN+rVV10": 8.14, "PBEsol": 9.07, "RPBE": 7.16}, {"member": "TiH from atom 52, with 8 bonds to N and Ti", "r²SCAN": 9.47, "r²SCAN+rVV10": 9.82, "PBEsol": 10.91, "RPBE": 8.74}], "agreement": {"margin": 0.1, "all methods": {"on_each_member's_sign": {"agree": 3, "disagree": 0}, "on_each_pair's_order": {"agree": 3, "disagree": 0}}, "r²SCAN+rVV10 against r²SCAN": {"on_each_member's_sign": {"agree": 3, "disagree": 0}, "on_each_pair's_order": {"agree": 3, "disagree": 0}, "mean_difference": 0.283, "mean_absolute_difference_as_percent_of_the_mean_size": 4.5, "mean_absolute_difference_in_changes_between_members_as_percent_of_their_mean_size": 2.4}, "PBEsol against r²SCAN": {"on_each_member's_sign": {"agree": 3, "disagree": 0}, "on_each_pair's_order": {"agree": 3, "disagree": 0}, "mean_difference": 0.93, "mean_absolute_difference_as_percent_of_the_mean_size": 14.9, "mean_absolute_difference_in_changes_between_members_as_percent_of_their_mean_size": 17.1}, "RPBE against r²SCAN": {"on_each_member's_sign": {"agree": 3, "disagree": 0}, "on_each_pair's_order": {"agree": 3, "disagree": 0}, "mean_difference": -0.623, "mean_absolute_difference_as_percent_of_the_mean_size": 10.0, "mean_absolute_difference_in_changes_between_members_as_percent_of_their_mean_size": 2.9}}}]}